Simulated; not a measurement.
{"material": "A free film of non-polar orthorhombic (Pbcn) Hf0.5Zr0.5O2 with (100) faces, 6 layers of cations thick, at -3% biaxial strain, bare", "series": ["A free film of non-polar orthorhombic (Pbcn) Hf0.5Zr0.5O2 with (100) faces, 6 layers of cations thick, bare. What changes is the strain.", "A free film of Hf0.5Zr0.5O2 with faces that come from the fluorite cube's {100}, 6 layers of cations thick, at -3% biaxial strain, bare. What changes is the phase and its face.", "A free film of a compound in the phase non-polar orthorhombic (Pbcn) with (100) faces, 6 layers of cations thick, at -3% biaxial strain, bare. What changes is the compound."], "method": "Plane-wave PAW DFT in VASP 6.6.1, with static nuclei and a 600 eV cutoff, on a neutral periodic film of Hf6Zr6O24 with 14 Å of vacuum and a dipole correction. It was cut from the crystal's r²SCAN+rVV10 structure (indexed on a cell of 4.949, 5.694 and 5.209 Å at 90.0°, 90.0° and 90.0°), with a face of 5.053 × 5.524 Å at 90.0°. Hf and Zr fill alternate planes, which cross the film. Energies are on a 2×2 k-mesh that is shifted off Γ. Levels are on a 2×2 one with Γ, which can miss a band's edge, and so are HSE06's energies, as differences from r²SCAN+rVV10's. One-shot HSE06 is HSE06's energy and levels on r²SCAN+rVV10's orbitals, without self-consistency. There is no vibrational energy, substrate or electrode. The learned potential PET-MAD, with an electrostatic term of ours, relaxed 187 arrangements of a face on 1 cut between the layers of cations, with the inside held, and then 59 whole films. It also relaxed 25 starts made from the forms that like films take at another thickness or strain, in a smaller cell or in a like compound, or from its own with Hf and Zr exchanged. This film comes from such a start. With steps from PET-MAD, r²SCAN+rVV10 relaxed 8 structures, and this is the lowest that keeps the phase. The others ended -0.29, -0.29, -0.36, -0.36, -0.78, -2.08 and -2.21 eV from it. One that only DFT keeps may have little or no barrier against leaving its phase. No larger cell was searched, and no other phase unless this film or a like one fell into it. Every atom was free, with no symmetry. The other functionals' values are single points on that structure and on its crystal's. By our own marks, a film keeps its phase if at most a twentieth of its middle layers' bonds break, as few are new, and as vectors they lie within 0.35 Å of the crystal's on average. A bond that moves by over 1.2 Å counts as broken.", "known_errors": ["r²SCAN+rVV10's bare surface energies, as means over Wulff shapes, against 17 measured on oxides, nearly all by calorimetry on powders: 28% off on average (our mark is 25%), and 7 are too large in size; the changes between them are 79% off (mark 50%), and 37 of 49 go the right way. This missed our marks. The measurements disagree too: monoclinic ZrO2 has 3.45 J/m² by its heat of solution (Radha et al., 2009), and 1.93 by that of adsorbing water (Drazin and Castro, 2015).", "r²SCAN+rVV10's shifts of the outer atoms, against 18 from diffraction on TiO2, Al2O3, MgO and ZnO: 64% off on average (our mark is 40%), and 12 are too large in size; 16 of 18 have the right sign. This missed our marks.", "The crystals' ionisation energies in HSE06, one-shot or self-consistent, against 9 from photoemission on oxides and GaN: 7% off on average (our mark is 10%), and 3 are too large in size; the changes between them are 71% off (mark 50%), and 24 of 27 go the right way. This missed our marks.", "A search with twice the effort, from another seed, found a lower form, by over 0.02 J/m², in 0 of 40 bare films that keep their phase. The largest gain was 0.00 J/m², or 0% of their mean surface energy.", "The records give the forms so found, but a film with no such start may have missed as much.", "In PBEsol, Quantum ESPRESSO's energies for each area differ from VASP's by 1.1% on average, in 82 of our bare films.", "On average over the 306 of our bare Hf0.5Zr0.5O2 films that had both, one-shot HSE06 differs from self-consistent HSE06 by 0.2% in the energy for each area, +0.05 eV (+0.6%) in the ionisation energy and +0.13 eV (+2.4%) in the gap."], "doubts": ["Some of these results are doubtful; see the notes after them."], "thickness_at_the_crystal's_density_nm": 1.52, "r²SCAN+rVV10_phase": "Of the 36 bonds that its middle has as cut, it has broken 0, and it has made 1 new. As vectors they lie 0.31 Å from the crystal's. The coordination there is 5.7. So it keeps its phase. It is only metastable, as another film that was found lies 2.21 eV a cell (184 meV per cation) lower in r²SCAN+rVV10, at the same lattice. Of the 36 bonds that that one's middle has as cut, it has broken 4, and it has made 8 new. As vectors they lie 0.69 Å from the crystal's. The coordination there is 6.6. So it has left its phase, as it was cut. Of the compound's crystals that we calculated, each turned and strained to fit, the nearest to its middle is monoclinic (P2₁/c), with the atoms a root-mean-square 0.16 Å off, and the next is non-polar orthorhombic (Pbcn), at 0.32 Å. That is no close fit.", "energies": {"about": "The film's energy over that of its crystal under the same strain, for the area of its two faces, so it's their mean.", "surface_energy_J_per_m2": {"r²SCAN+rVV10": 2.312, "r²SCAN": 2.084, "PBEsol": 1.909, "LDA": 2.164, "one-shot HSE06": 2.015, "HSE06": 2.007, "spread_as_percent_of_the_main_value": 17}, "the_compound's_usual_phase": "monoclinic (P2₁/c)", "the_film's_energy_over_that_phase's_crystal_meV_per_cation": {"r²SCAN+rVV10": 826.7, "r²SCAN": 751.5, "PBEsol": 723.0, "LDA": 819.9, "one-shot HSE06": 715.4, "HSE06": 714.4}, "its_own_crystal's_part_of_that_meV_per_cation": {"r²SCAN+rVV10": 155.3, "r²SCAN": 146.4, "PBEsol": 168.6, "LDA": 191.6, "one-shot HSE06": 130.5, "HSE06": 131.6}}, "r²SCAN+rVV10_stress": {"about": "The film's stress beyond its crystal's, as the mean of its two faces. It's positive where a face would shrink, and x is along the cell's first axis.", "surface_stress_N_per_m": {"xx": 3.36, "yy": 8.71, "xy": -3.07}, "the_crystal's_own_GPa": {"xx": -5.02, "yy": -0.14, "xy": 0.0}}, "levels_eV": {"the_top's_vacuum_over_the_bottom's": {"r²SCAN+rVV10": 0.27, "r²SCAN": 0.27, "PBEsol": 0.27, "LDA": 0.26, "HSE06": 0.27}, "about_the_edges": "Against the vacuum beside each face. The film's own edges are its last filled and first empty levels, wherever in the film they lie. The crystal's edges are those of the bulk, placed by the mean potential at the middle layers' cations, so they leave out surface states and confinement.", "the_film's_own_edges": {"r²SCAN+rVV10": {"top": {"ionisation_energy": 7.18, "electron_affinity": 3.5}, "bottom": {"ionisation_energy": 6.92, "electron_affinity": 3.24}, "gap": 3.67}, "one-shot HSE06": {"top": {"ionisation_energy": 7.95, "electron_affinity": 3.08}, "bottom": {"ionisation_energy": 7.69, "electron_affinity": 2.82}, "gap": 4.87}, "HSE06": {"top": {"ionisation_energy": 7.88, "electron_affinity": 3.17}, "bottom": {"ionisation_energy": 7.62, "electron_affinity": 2.91}, "gap": 4.71}}, "the_crystal's_edges": {"r²SCAN+rVV10": {"top": {"ionisation_energy": 8.07, "electron_affinity": 2.82}, "bottom": {"ionisation_energy": 7.81, "electron_affinity": 2.56}, "gap": 5.25}, "one-shot HSE06": {"top": {"ionisation_energy": 8.8, "electron_affinity": 2.31}, "bottom": {"ionisation_energy": 8.55, "electron_affinity": 2.05}, "gap": 6.5}, "HSE06": {"top": {"ionisation_energy": 8.81, "electron_affinity": 2.4}, "bottom": {"ionisation_energy": 8.54, "electron_affinity": 2.14}, "gap": 6.41}}}, "r²SCAN+rVV10_structure": {"about": "Coordinations are Hoppe's effective ones, with their weighted bond lengths. An anion's charge is Bader's, with its hydrogens'. A face's anions are those down to 1.2 Å under its outer layer of cations.", "space_group_within_0.05_A": "P1", "its_cut_leaves_two_like_faces": true, "the_crystal": {"coordination": 5.7, "bond_A": 2.084, "bader_charge_e": 2.67, "anions": ["8 O on 3 cations at 2.10 Å, -1.34 e"]}, "layers_of_cations_from_the_top": {"coordination": [4.9, 6.3, 5.6, 5.9, 6.6, 5.0], "bond_A": [2.059, 2.132, 2.094, 2.096, 2.146, 2.074], "bader_charge_e": [2.59, 2.66, 2.66, 2.67, 2.66, 2.56]}, "spacings_between_them_A": [2.709, 2.523, 2.528, 2.634, 2.224], "their_changes_from_the_crystal's_percent": [7.0, -0.4, -0.2, 4.0, -12.2], "each_face's_anions_and_any_foreign_ones_inside": {"top": ["2 O on 2 cations at 2.05 Å, -1.28 e", "2 O on 3 cations at 2.09 Å, -1.32 e"], "bottom": ["2 O on 2 cations at 1.98 Å, -1.21 e", "2 O on 4 cations at 2.26 Å, -1.38 e"]}, "cell_A": [[5.053, 0.0, 0.0], [0.0, 5.524, 0.0], [0.0, 0.0, 28.5]], "fractional_positions": {"O": "0.4050 0.1493 0.7551; 0.9244 0.6367 0.7496; 0.9281 0.1041 0.6985; 0.4519 0.6072 0.6922; 0.4705 0.0396 0.6643; 0.0153 0.5044 0.6538; 0.1033 0.0630 0.5959; 0.5536 0.4384 0.5909; 0.6068 0.9180 0.5841; 0.1116 0.5975 0.5683; 0.9538 0.3432 0.5048; 0.4686 0.0294 0.4966; 0.4744 0.5178 0.4933; 0.9647 0.8666 0.4889; 0.1267 0.0961 0.4175; 0.6227 0.8551 0.4158; 0.1102 0.5805 0.3962; 0.6099 0.3597 0.3949; 0.9894 0.9653 0.3301; 0.4857 0.9836 0.3298; 0.5090 0.4849 0.3097; 0.0145 0.4656 0.3094; 0.5785 0.8863 0.2456; 0.0792 0.0438 0.2449", "Zr": "0.6348 0.8989 0.7270; 0.7861 0.2047 0.6315; 0.7652 0.6847 0.5367; 0.7640 0.1718 0.4523; 0.7566 0.6723 0.3585; 0.7660 0.1488 0.2792", "Hf": "0.1555 0.3958 0.7202; 0.3153 0.7413 0.6256; 0.2798 0.2653 0.5433; 0.2817 0.7705 0.4503; 0.2559 0.2706 0.3593; 0.2657 0.7891 0.2825"}}, "notes_on_the_results": {"doubts": ["Any faces with which it leaves its phase are passed over, so its faces needn't be those that it has at other thicknesses.", "No barrier towards the lower film was calculated, so this one may only rest on a shoulder on the way there."]}, "run_times": ["a crystal's r²SCAN+rVV10 relaxation in VASP, with steps from PET-MAD, 6 runs (12 to 24 atoms): 246 to 776 s each on 16 vCPUs (AMD EPYC, Intel Xeon).", "a search of the faces with the learned potential PET-MAD, 2 runs (36 atoms): 132 to 217 s each on 16 vCPUs (Intel Xeon).", "a film's r²SCAN+rVV10 relaxation in VASP, with steps from PET-MAD, 11 runs (36 atoms): 491 to 2,200 s each on 16 vCPUs (AMD EPYC, Intel Xeon).", "relaxations with the learned potential PET-MAD, 4 runs (36 atoms): 56 to 97 s each on 8 vCPUs (AMD EPYC, Intel Xeon).", "a film's single points in VASP, in r²SCAN+rVV10, r²SCAN, PBEsol and the LDA, with Bader's charges by critic2 (36 atoms): 487 s on 16 vCPUs (Intel Xeon).", "a film's one-shot HSE06 single point in VASP, after one in r²SCAN+rVV10 (36 atoms): 361 s on 16 vCPUs (Intel Xeon).", "a film's HSE06 single point in VASP, after one in r²SCAN+rVV10 (36 atoms): 1,977 s on 32 vCPUs (AMD EPYC).", "a crystal's single points in VASP, in r²SCAN+rVV10, r²SCAN, PBEsol and the LDA, with Bader's charges by critic2, 2 runs (12 atoms): 146 to 195 s each on 8 vCPUs (AMD EPYC, Intel Xeon).", "a crystal's one-shot HSE06 single point in VASP, after one in r²SCAN+rVV10, 4 runs (12 atoms): 98 to 210 s each on 8 vCPUs (AMD EPYC, Intel Xeon).", "a crystal's HSE06 single point in VASP, after one in r²SCAN+rVV10, 2 runs (12 atoms): 754 to 825 s each on 16 vCPUs (AMD EPYC).", "a crystal's single points in VASP, in r²SCAN+rVV10, r²SCAN, PBEsol and the LDA, with Bader's charges by critic2, 2 runs (12 atoms): 199 to 322 s each on 16 vCPUs (AMD EPYC, Intel Xeon).", "a crystal's HSE06 single point in VASP, after one in r²SCAN+rVV10, 2 runs (12 atoms): 631 to 929 s each on 32 vCPUs (AMD EPYC, Intel Xeon)."]}